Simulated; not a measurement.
{"material": "amorphous Ta₀.₉Nb₀.₁O₂.₅ on GaN", "family": "amorphous insulators on GaN and silicon carbide", "design": {"channel": "GaN", "host": "Ta", "guest": "Nb", "share": 0.1, "nitrogen": 0}, "what": "band alignment of amorphous Ta₀.₉Nb₀.₁O₂.₅ on GaN(0001)", "method": "The line-up is the mean of 10 stacks in r²SCAN, and the insulator's edges are the median of 6 vibrating cells in dielectric-dependent PBE0. All were quenched with the learned potential PET-MAD. The channel's edges are HSE06's, with spin–orbit coupling. The code is our DFT code, but for the channel's lattice and spin–orbit shift and the permittivity, which are VASP's. The interfaces are abrupt, with no interlayer. A stack has a gap if r²SCAN gives it over 0.3 eV at its one k-point. The others are averaged in, and the barriers are unsound if they are the majority. The optical permittivity is from r²SCAN in VASP.", "check_against_measurements": {"summary": "Barriers for holes were compared with 18 photoemission values from three groups, mostly of simple oxides on GaN. A change of insulator within one group's values was 0.63 eV off, against 1.03 eV for predicting no change, but among the metal oxides alone it was hardly better than predicting no change. Barriers for electrons failed the same check (1.6 eV off, no better than no change), and oxynitrides, the interface's own dipole and the other properties are unchecked.", "properties": {"barrier for holes": {"bar": "missed, with an error in a change of 0.63 eV, where 0.5 was allowed and predicting no change gives 1.03", "least_change_taken_as_resolved": "0.65 eV"}}, "failed": {"barrier for electrons": "an error in a change of 1.63 eV, against a bar of 0.50 and 1.60 for predicting no change"}}, "known_limit": "Against 12 measured cases on GaN and SiC, ten of this method's conduction edges were within about 0.8 eV, as often high as low. MgO's was about 3 eV too low, and that of an oxide of Al and Ti 1.5 eV too high. So a change in the barrier for electrons between insulators was no better than predicting none.", "caveats": ["By our own rule, a cell is partly crystallised if its cations' strongest Bragg peak is over half a perfect crystal's. Glassy ones have 0.15 to 0.4 of it, and some lie between.", "The hybrid's gaps of these glasses can miss those of real films by about 2 eV either way. Silica's is 9.9 eV against a measured 8.9 (Afanas'ev and Stesmans, 2000), and MgO's barriers on GaN are 2.3 eV for holes and 0.1 for electrons, against a measured 1.2 and 2.8 (Supardan and colleagues, 2019)."], "against_photoemission": "This very pair wasn't compared. In the check's Ta₂O₅ on GaN, the insulator's conduction edge over the channel's valence edge is 0.78 eV above one group's measured value, and the barrier for holes is 0.44 eV above one group's measured value. This design may miss by another amount.", "percent_of_stacks_with_a_gap": 100.0, "channel_gap_ev": 3.154, "values": {"electron_barrier_ev": 1.037, "hole_barrier_ev": 1.259, "insulator_gap_ev": 5.45, "density_g_cm3": 6.322, "optical_permittivity": 3.926}, "standard_errors_of_sampling": {"electron_barrier_ev": 0.075, "hole_barrier_ev": 0.086, "insulator_gap_ev": 0.074, "density_g_cm3": 0.115, "optical_permittivity": 0.082}, "partly_crystallised_but_counted_with_the_rest": {"stacks": "0 of 10", "cells_of_the_glass": "0 of 6"}, "definitions": "The barrier for holes is the channel's valence edge less the insulator's, and that for electrons is the insulator's conduction edge less the channel's. By our own rule, the glass's valence edge passes over one filled level for every 20 anions, which in oxides usually puts it 0.2 to 0.7 eV under the highest, and with nitrogen can put it further. Its conduction edge passes over up to as many empty levels that are spread over fewer than ten atoms.", "run_times": ["r²SCAN and HSE06 on the channel's crystal in our DFT code (4 atoms): 11 s on 16 vCPUs (Intel Xeon).", "melt, quench and vibrations of the glass with PET-MAD, 6 runs (98 atoms): 965 to 2,458 s each on 4 vCPUs (AMD EPYC, Intel Xeon).", "r²SCAN relaxation of the glass in our DFT code, 6 runs (98 atoms): 195 to 579 s each on 16 vCPUs (AMD EPYC, Intel Xeon).", "levels of the glass in our DFT code, once with HSE06 and twice with dielectric-dependent PBE0, 6 runs (98 atoms): 255 to 442 s each on 16 vCPUs (AMD EPYC, Intel Xeon).", "melt and quench of the insulator on the channel with PET-MAD, 10 runs (282 atoms): 638 to 1,809 s each on 16 vCPUs (AMD EPYC, Intel Xeon).", "r²SCAN relaxation of the stack in our DFT code, 10 runs (372 atoms): 343 to 1,352 s each on 16 vCPUs (AMD EPYC, Intel Xeon)."]}